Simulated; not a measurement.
{"formula": "Rh5Ir7", "space_group": "C2/m", "property": "Mössbauer parameters", "of": {"nucleus": "193Ir"}, "method": {"name": "r²SCAN", "program": "dft", "known_error": "These runs use's own PAW data, which differ from the ground state's."}, "notes": ["Spin–orbit coupling is left out, which can move the gradients at and beside Ir. In our tests it moved some heavy elements' by next to nothing, and Bi's in Bi₂Se₃ by over half.", "Where the asymmetry is near 1, the signs and Vzz's axis say little."], "caution": "Some of these results are doubtful; see the notes after them.", "structure": {"cell": {"a": 14.072, "b": 2.707, "c": 9.991, "beta": 117.91}, "sites": [["Rh", "2a", 0, 0, 0], ["Rh", "4i", 0.166, 0, 0.4978], ["Rh", "4i", 0.3049, 0, 0.2501], ["Ir", "2d", 0, 0.5, 0.5], ["Ir", "4i", 0.0263, 0, 0.7496], ["Ir", "4i", 0.3324, 0, 0], ["Ir", "4i", 0.3617, 0, 0.7509]], "relaxed_in": "r²SCAN", "starting_structure": "a calculated one from the Alexandria database"}, "values": {"sites": {"Ir1": {"isomer_shift_mm_per_s": 0.33, "quadrupole_splitting_mm_per_s": -0.53, "Vzz_1e21_V_per_m2": -3.21, "asymmetry": 0.62, "Vzz_axis": "along b (towards a neighbouring Ir)"}, "Ir2": {"isomer_shift_mm_per_s": 0.29, "quadrupole_splitting_mm_per_s": 0.55, "Vzz_1e21_V_per_m2": 3.53, "asymmetry": 0.19, "Vzz_axis": "at 47° to its shortest bond (to Rh)"}, "Ir3": {"isomer_shift_mm_per_s": 0.29, "quadrupole_splitting_mm_per_s": 0.52, "Vzz_1e21_V_per_m2": 3.01, "asymmetry": 0.91, "Vzz_axis": "at 87° to its shortest bond (to Ir)"}, "Ir4": {"isomer_shift_mm_per_s": 0.41, "quadrupole_splitting_mm_per_s": -0.3, "Vzz_1e21_V_per_m2": -1.75, "asymmetry": 0.78, "Vzz_axis": "towards a neighbouring Rh"}}, "mean_isomer_shift_mm_per_s": 0.33}, "ground_state": {"method": "r²SCAN", "program": "dft", "energy_above_hull_meV_per_atom": 32, "magnetic_order": "none"}, "notes_on_the_results": {"notes": ["The parameters are for atoms at rest. Velocities are for the γ ray of 73 keV. The splitting has the sign of eQVzz, for the ground level's tabulated quadrupole moment Q of +751 mb (Stone, IAEA, INDC(NDS)-0833, 2021). A site's number counts its element's sites in the structure's order.", "At Ir1, a coarser mesh of k-points changes the quadrupole splitting by 0.08 mm/s.", "At Ir2, a coarser mesh of k-points changes the quadrupole splitting by 0.07 mm/s.", "At Ir3, a coarser mesh of k-points changes the quadrupole splitting by 0.03 mm/s.", "At Ir4, a coarser mesh of k-points changes the quadrupole splitting by 0.05 mm/s.", "By Löwdin's projections in the DFT code, Ir1's d orbitals hold 7.83 electrons, and dxy + dx²−y² − (dxz + dyz)/2 − dz² is 0.00, with z along the axis of Vzz; Ir2's d orbitals hold 7.83 electrons, and dxy + dx²−y² − (dxz + dyz)/2 − dz² is −0.01, with z along the axis of Vzz; Ir3's d orbitals hold 7.83 electrons, and dxy + dx²−y² − (dxz + dyz)/2 − dz² is +0.01, with z along the axis of Vzz. These counts move charge from anions to cations, so they compare only between sites with like neighbours, and to about 0.03 electron. A positive imbalance makes Vzz more positive, but uneven p orbitals, which aren't counted, often outweigh it.", "The isomer shift is against Ir metal, from the density at the nucleus by a straight line that is fitted to the measured shifts of 7 sites. So few sites make the known error itself unsure, and five of them are complex ions, which we calculated in salts of our own choice."]}, "run_times": {"this_property": ["r²SCAN single point with electric field gradients (12 atoms, 1,152 k-points): 47 s on 16 vCPUs (Intel Xeon).", "r²SCAN single point with electric field gradients on a coarser k-mesh as a check (12 atoms, 500 k-points): 97 s on 4 vCPUs (Intel Xeon).", "r²SCAN single point (12 atoms, 500 k-points): 46 s on 16 vCPUs (Intel Xeon).", "Together these used 31 vCPU-minutes."]}}